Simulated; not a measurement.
{"formula": "C12H30N8O6Pt", "space_group": "P-1", "property": "spin–orbit splittings at the band edges", "method": {"name": "r²SCAN with spin–orbit coupling", "program": "dft", "known_error": "In our tests on 11 semiconductors with no atom heavier than tellurium, r²SCAN's split-off energies were typically 5% under the measured ones (in Carrier and Wei, arXiv:cond-mat/0403409), while its gaps are usually too narrow, and its spin splittings have had only one test against measurement (Sakano et al., arXiv:1205.3005)."}, "notes": ["The bands, and so the gap, were made self-consistent with spin–orbit coupling, with no atom moved.", "The crystal has an inversion, which with time reversal keeps every level twofold, so no band's spins are split.", "Coordinates of k are in the reciprocal axes of the conventional cell.", "The remaining notes are on the crystal's structure and ground state.", "In a crystal of molecules, the gap in r²SCAN+rVV10 was typically 35 to 45% narrower than by G₀W₀ in our tests."], "values": {"r²SCAN_gap_without_the_coupling_eV": 2.69, "r²SCAN_gap_with_the_coupling_eV": 2.61, "valence_top_at": "near k = (0.21, 0.42, 0.04)", "conduction_bottom_at": "near k = (0.27, −0.21, 0.48)", "valence_spin_splitting_meV": 0, "valence_spin_splitting_coefficient_α_eV_Å": 0, "conduction_spin_splitting_meV": 0, "conduction_spin_splitting_coefficient_α_eV_Å": 0}, "structure": {"cell": {"a": 6.9, "b": 7.515, "c": 9.04, "alpha": 86.6, "beta": 86.17, "gamma": 86.08}, "sites": [["Pt", "1a", 0, 0, 0], ["C", "2i", 0.1447, 0.1231, 0.2814], ["C", "2i", 0.1619, 0.4311, 0.2998], ["C", "2i", 0.2165, 0.0913, 0.4269], ["C", "2i", 0.2567, 0.2326, 0.5025], ["C", "2i", 0.2631, 0.5573, 0.5247], ["C", "2i", 0.3444, 0.847, 0.808], ["O", "2i", 0.1372, 0.5907, 0.2493], ["O", "2i", 0.1871, 0.4247, 0.925], ["O", "2i", 0.4936, 0.7439, 0.1997], ["N", "2i", 0.0952, 0.9917, 0.205], ["N", "2i", 0.125, 0.2936, 0.2219], ["N", "2i", 0.2286, 0.8178, 0.9496], ["N", "2i", 0.2293, 0.4031, 0.4418], ["H", "2i", 0.0724, 0.4101, 0.8698], ["H", "2i", 0.1163, 0.8689, 0.2569], ["H", "2i", 0.1344, 0.6497, 0.5265], ["H", "2i", 0.1579, 0.3673, 0.0247], ["H", "2i", 0.1803, 0.6915, 0.952], ["H", "2i", 0.2388, 0.9567, 0.4745], ["H", "2i", 0.2489, 0.8508, 0.7167], ["H", "2i", 0.2941, 0.5112, 0.6375], ["H", "2i", 0.3215, 0.8161, 0.0335], ["H", "2i", 0.3128, 0.2202, 0.6122], ["H", "2i", 0.3845, 0.6287, 0.4727], ["H", "2i", 0.4136, 0.973, 0.8068], ["H", "2i", 0.3956, 0.3245, 0.8495], ["H", "2i", 0.3853, 0.6674, 0.2166], ["H", "2i", 0.4564, 0.7378, 0.7948]], "relaxed_in": "r²SCAN+rVV10", "starting_structure": "a measured one from the Crystallography Open Database"}, "ground_state": {"method": "r²SCAN+rVV10", "program": "dft", "energy_above_hull_meV_per_atom": 111, "magnetic_order": "none"}, "notes_on_the_results": {"notes": ["Without the coupling, neither edge is a threefold level that lies clear of the other bands, so no split-off energy is given.", "The remaining notes are on the crystal's structure and ground state.", "Its volume ends 5% smaller than in the measured structure from which it began. The calculation leaves out thermal and zero-point expansion."]}, "run_times": {"this_property": ["r²SCAN single point, 2 runs (57 atoms): 6 s (24 k-points) and 9 s (90 k-points) on 16 vCPUs (AMD EPYC).", "r²SCAN single point with band energies, 2 runs (57 atoms, 24 k-points): 15 s (bands at 75 k-points) and 18 s (bands at 108 k-points) on 16 vCPUs (AMD EPYC).", "r²SCAN+SOC single point with band energies (57 atoms, 24 k-points, with a search for the band edges over many further k-points): 23 s on 16 vCPUs (Intel Xeon).", "Together these used 19 vCPU-minutes."]}}